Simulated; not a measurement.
{"formula": "CrCl3·6H2O", "space_group": "R-3c", "property": "orbital make-up of the electronic states", "method": {"name": "r²SCAN+U+rVV10 (U = 1 eV on Cr), with Löwdin's projections of the states", "program": "our DFT code", "known_error": "In our tests on eleven compounds of Cr to Ni, VASP's U, which acts on other orbitals than our DFT code's, gave the d states 1 to 9 points more of the valence edge, in one made the lowest empty state another band's, and moved the d states' centre up by up to 0.4 eV and the anion's p down by up to 0.6 in the five where those were compared, while another choice of orbitals often changes a share by 10 to 60% of itself."}, "notes": ["Our DFT code projects the states on free atoms' orbitals, made orthogonal by Löwdin's method, and our own script averages over energy, so counts and shares are approximate.", "A shell's centre is the mean energy of the middle 80% of its filled states, over all its element's atoms, and its marks are the means around their 10% and 90% points. Its count includes its share of the bonds, so a formally empty shell has one too.", "What a shell has below the lowest energy that is counted, as in the 2s bands of N, O and F, is left out, so its count can be short.", "Energies are from the valence-band top, and states are counted down to −12 eV. A shell may have gaps between its marks, so its centre is a mean and needn't be a level. Weight in a distant band can pull a mark far out, and the centre too.", "The U lowers the filled states of the shell that it acts on and raises the empty ones, so these figures depend on its size.", "The shares of the highest filled and the lowest empty state are means over any states that are degenerate with them. Those within 0.3 eV can differ, since a flatter band nearby can outweigh that state.", "The rest of the states lies in shells that aren't named, such as most elements' outer s, or in no orbital, as between the atoms. Most metals' empty p shells aren't projected on, so their neighbours' counts and shares take in part of that weight.", "The remaining notes are on the crystal's structure and ground state.", "In our tests on oxides, the gap in r²SCAN with a U missed measured ones by 0.5 eV on average, and was about as often too wide as too narrow.", "r²SCAN+U+rVV10 can choose the wrong magnetic order, or give one to a crystal that really has none."], "caution": "The crystal's structure or ground state is in some doubt; see the notes after the results.", "values": {"filled_shells": {"Cr 3d": {"electrons_per_atom": 4.0, "centre_eV": -2.31, "lower_mark_eV": -6.0, "upper_mark_eV": -0.3}, "O 2p": {"electrons_per_atom": 5.0, "centre_eV": -4.74, "lower_mark_eV": -7.9, "upper_mark_eV": -1.5}, "H 1s": {"electrons_per_atom": 0.4, "centre_eV": -7.16, "lower_mark_eV": -8.1, "upper_mark_eV": -2.9}, "Cl 3p": {"electrons_per_atom": 5.6, "centre_eV": -0.8, "lower_mark_eV": -1.7, "upper_mark_eV": -0.2}}, "shares_within_0.3_eV_of_the_valence_band_top_percent": {"Cl 3p": 70, "Cr 3d": 16, "O 2p": 13, "H 1s": 1, "the rest": 1}, "shares_within_0.3_eV_of_the_conduction_band_bottom_percent": {"Cr 3d": 70, "O 2p": 17, "Cl 3p": 1, "H 1s": 1, "the rest": 12}, "shares_of_the_highest_filled_state_percent": {"Cl 3p": 89, "O 2p": 6, "Cr 3d": 4}, "shares_of_the_lowest_empty_state_percent": {"Cr 3d": 70, "O 2p": 15, "H 1s": 2, "Cl 3p": 1, "the rest": 13}, "other_spins_edge_below_the_valence_band_top_eV": 0.0, "other_spins_edge_above_the_conduction_band_bottom_eV": 0.56, "top_and_bottom_have_opposite_spins": false}, "structure": {"cell": {"a": 12.11, "c": 11.076}, "sites": [["Cr", "6b", 0, 0, 0], ["O", "36f", 0.0311, 0.1438, 0.1049], ["H", "36f", -0.0049, 0.2008, 0.0942], ["H", "36f", 0.0775, 0.1887, 0.652], ["Cl", "18e", 0.7263, 0, 0.25]], "relaxed_in": "r²SCAN+U+rVV10 (U = 1 eV on Cr)", "starting_structure": "a measured one from the Crystallography Open Database"}, "ground_state": {"method": "r²SCAN+U+rVV10", "program": "our DFT code", "energy_above_hull_meV_per_atom": 0, "magnetic_order": "ferromagnetic", "kind_of_order_is_decided_in_this_method": false}, "notes_on_the_results": {"notes": ["The remaining notes are on the crystal's structure and ground state.", "The magnetic order is undecided, since the lowest states are too close to rank with confidence."]}, "run_times": {"this_property": ["Our DFT code, r²SCAN+U+rVV10 single point with density of states (44 atoms, 4×4×4 k-mesh, 8×8×8 k-mesh for the density of states, spin-polarised): 69 s on 16 vCPUs (Intel Xeon)."]}}